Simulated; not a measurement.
{"film": "amorphous In–Ga oxide (In:Ga = 3:1)", "defect": "one added H", "method": "Plane-wave PAW DFT in VASP 6.6.1, with the potentials In_d, Ga_d_GW, Zn, O and H, at 450 eV, in a periodic amorphous cell of about 72 metal atoms, made self-consistent at the one k-point (¼, ¼, ¼). Each run begins with a rough one in PBEsol, which in a charged cell gives a BRMIX warning, as it starts from neutral atoms. Every run is a single point at a structure that r²SCAN relaxed in our DFT code, in a cell that a learned potential had quenched. A defect's structure is a minimum from a search about one site. It needn't be the lowest there, nor its charge the stable one. The cell has one defect for about 100 O, and a uniform background cancels any charge. Its O are matched to the perfect film's by the least movement, which also names any vacant site, and a distance from the defect is from the nearest of that site and its H. r²SCAN and LAK are meta-GGAs, and HSE06 is a screened hybrid. A quadrupole coupling, as NMR sees it, is C_Q = eQV_zz/h, where V_zz is the largest principal value in size of the electric field gradient at the nucleus, with the atoms at rest and no spin. η is that tensor's asymmetry, from 0 to 1, and near 1 the sign of C_Q means little. Q is 2.85783 for ²H, −25.58 for ¹⁷O, 772 for ¹¹⁵In, 107 for ⁷¹Ga and 122 for ⁶⁷Zn, in mb (Pyykkö, Mol. Phys. 116, 1328, 2018), the last good to 8%. The cores are frozen, so their polarisation is left out. The atoms described are any H, any hydroxyl's O, the nearest metal to any H on metal and, where electrons are trapped, the nearby metal or pair of metals whose spheres gain most s electrons in r²SCAN. Beside an H, those must also match the metals that hold the electrons in our DFT code. If that leaves no O or no metal, the most changed one is added, which is that within 4 Å whose 1s level the defect moves most, up or down. In, Ga and Zn count as bonded to O within 2.65, 2.35 and 2.5 Å, and to H within 2.45, 2.2 and 2.25, and H to O within 1.3.", "film's_making": "The film is modelled by 8 cubic, periodic and stoichiometric cells of 180 atoms, with no surface and no hydrogen of their own. A learned potential cooled each from a melt, at 10 K/ps from 1,900 to 700 K, at no pressure. r²SCAN relaxed the cells to zero pressure, though a cube keeps a shear stress of about 1 GPa, and aged them: it put a vacancy (neutral, and +2) or a proton at each O, or a hydride beside each metal atom, relaxed, undid that and relaxed again, and kept any form that was over 0.04 eV lower with no O–O or metal–metal bond. A wider search can still find lower ones. A sputtered or ALD film isn't made so, and its structure may differ.", "known_errors": "Against PySCF's r²SCAN with all electrons in 11 small molecules, the gradients at In, Ga and Zn were on average 10 to 12% too small with the usual potentials, and 2 to 4% with semicore ones, which free the next s and p shells. With either they were about 4% too small at O, and 3% too large at H. In four cells of amorphous InGaZnO₄, semicore potentials raised In's by 10%, Ga's by 9% and Zn's by 4%. No value here is corrected for that. In five defects' cells with the usual potentials, a cutoff of 600 eV or four k-points moved an element's in r²SCAN by under 1% on average. No larger cell was tried, and no second code has repeated a film.", "lab_check": "Against seven measured couplings of Zn, Ga and O in crystalline oxides and hydroxides, r²SCAN's median miss was 20%, which misses our bar of 15%, LAK's 20% and HSE06's 18%. r²SCAN's were 20 to 26% too small at three Ga, 43% at the one Zn, and up to 17% too large at three O. With semicore potentials, which we tried afterwards, its median miss was 18%. We found none at In or H, or in a film.", "series": "Quadrupole couplings: added H atoms in amorphous In–Ga oxide (In:Ga = 3:1)", "cell": {"name": "cell 6, site 172", "atoms_with_no_defect": "In54 Ga18 O108", "side_Å": 13.28, "film's_density_g/cm³": 6.51}, "charge": "+1", "hydrogen_is": "a hydroxyl", "atoms_within_4_Å_of_the_defect_or_described_below,_by_their_numbers_in_this_cell,_xyz_in_Å": "H 180: 0.00 0.00 0.00; O 164: -0.61 0.43 -0.63; O 105: 0.69 0.54 1.72; Ga 63: -2.41 -0.15 0.32; O 172: -1.56 -1.59 1.34; In 39: -0.34 2.34 1.08; In 41: 2.49 0.80 0.84; O 113: 0.14 -2.43 -1.27; In 22: -0.93 -0.79 -2.52; O 127: 2.41 0.77 -1.22; O 91: -1.96 1.17 1.75; O 103: 2.57 -1.44 0.44; In 48: 2.10 -1.51 -1.64; O 118: -2.52 -1.34 -1.18; In 17: -0.63 -0.24 3.05; O 104: 1.66 2.72 0.43; In 5: 1.28 2.62 -1.69; O 109: -0.68 3.18 -0.94; In 11: -1.52 -3.06 -0.18; Ga 67: -2.08 2.24 -1.79; O 74: -3.25 1.27 -0.71; O 133: 0.93 -0.91 -3.36; In 13: 1.66 -2.50 2.03; O 124: -1.37 1.30 -3.20; O 90: 0.20 -2.13 3.38", "nuclei": [{"nucleus": "²H of atom 180", "is": "a hydroxyl's H", "neighbours_(and_how_many_O_each_metal_has)": "nearest O at 0.974 and 1.93 Å; its O has Ga at 2.11 Å (6 O), In at 2.27 Å (6 O), In at 2.57 Å (6 O)", "C_Q_MHz": {"r²SCAN": 0.268, "LAK": 0.267, "HSE06": 0.27}, "η": {"r²SCAN": 0.02, "LAK": 0.03, "HSE06": 0.02}}, {"nucleus": "¹⁷O of atom 164", "is": "a hydroxyl's O", "neighbours_(and_how_many_O_each_metal_has)": "Ga at 2.11 Å (6 O), In at 2.27 Å (6 O), In at 2.57 Å (6 O); H at 0.974 Å", "from_the_defect_Å": 0.97, "in_the_perfect_film": "Ga at 1.97 Å (5 O), Ga at 2.05 Å (6 O), In at 2.33 Å (6 O), In at 2.33 Å (6 O)", "moved_from_there_Å": 0.47, "in_the_perfect_film_in_r²SCAN": {"C_Q_MHz": 1.06, "η": 0.67}, "C_Q_MHz": {"r²SCAN": -5.85, "LAK": -6.17, "HSE06": -5.84}, "η": {"r²SCAN": 0.31, "LAK": 0.29, "HSE06": 0.32}}, {"nucleus": "¹¹⁵In of atom 39", "is": "the most changed metal within 4 Å", "neighbours": "O at 2.11, 2.12, 2.14, 2.17, 2.21 and 2.57 Å; nearest metal In at 3.22 Å", "from_the_defect_Å": 2.6, "in_the_perfect_film": "O at 2.13, 2.13, 2.15, 2.15, 2.30 and 2.33 Å; nearest metal Ga at 3.16 Å", "moved_from_there_Å": 0.07, "in_the_perfect_film_in_r²SCAN": {"C_Q_MHz": -104, "η": 0.45}, "C_Q_MHz": {"r²SCAN": -144, "LAK": -144, "HSE06": -151}, "η": {"r²SCAN": 0.4, "LAK": 0.39, "HSE06": 0.41}}], "other_atoms_within_4_Å": {"columns": "the atom (and its neighbours), its distance from the defect in Å, C_Q in MHz in the perfect film in r²SCAN, the same here in r²SCAN, LAK and HSE06, and η here in r²SCAN", "rows": ["O 105 (In3) 1.93 4.92 3.98 3.56 4.29 0.71", "Ga 63 (6 O) 2.43 12.3 13.0 13.4 13.3 0.09", "O 172 (In3Ga) 2.59 2.39 2.27 2.11 2.40 0.42", "In 41 (5 O) 2.75 241 236 235 247 0.56", "O 113 (In4) 2.75 2.76 2.42 -2.18 2.66 1.00", "In 22 (6 O) 2.80 -254 -239 -239 -252 0.45", "O 127 (In4) 2.81 1.96 1.80 1.79 1.80 0.93", "O 91 (In3Ga) 2.88 -2.35 -2.52 -2.29 -2.69 0.90", "O 103 (In4) 2.98 2.49 2.81 2.67 2.91 0.54", "In 48 (6 O) 3.06 127 132 132 139 0.35", "O 118 (In3Ga) 3.09 1.61 -1.83 -1.76 -1.86 0.73", "In 17 (6 O) 3.12 -248 -209 -211 -218 0.56", "O 104 (In4) 3.22 -2.01 -2.16 -2.06 -2.24 0.91", "In 5 (5 O) 3.37 -373 -353 -349 -374 0.57", "O 109 (In2Ga, was In3Ga) 3.39 2.46 3.14 3.03 3.18 0.31", "In 11 (6 O) 3.43 145 163 162 172 0.49", "Ga 67 (4 O, was 5 O) 3.54 -14.2 9.1 9.2 -9.4 0.99", "O 74 (Ga3, was Ga4) 3.56 1.29 3.48 3.30 3.62 0.71", "O 133 (In3) 3.60 -4.82 -4.78 -4.39 -5.06 0.99", "In 13 (5 O) 3.62 307 302 299 317 0.60", "O 124 (In2Ga) 3.72 4.12 4.86 4.52 5.12 0.49", "O 90 (In3) 4.00 6.67 6.72 6.28 6.98 0.44"]}, "run_times": ["r²SCAN ground state, with core levels and field gradients, in VASP, 2 runs (180 to 181 atoms): 853 to 1,051 s each on 16 vCPUs (AMD EPYC).", "LAK ground state, with core levels and field gradients, in VASP (181 atoms): 867 s on 16 vCPUs (AMD EPYC).", "HSE06 ground state, with core levels and field gradients, in VASP (181 atoms): 3,857 s on 16 vCPUs (AMD EPYC)."]}